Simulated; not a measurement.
{"formula": "ScRh6P4", "space_group": "P-6", "property": "shifts of the vibrations at Γ with pressure", "method": {"name": "harmonic modes at Γ, from force constants by perturbation theory in r²SCAN, in cells with 2% less and more volume, with the shape and atoms relaxed", "program": "The DFT code, with our own scripts for the modes and their slopes", "known_error": "In our only test on a metal, Sb, the slope was nearly twice the measured one, while in 14 insulators without moments, half of 62 measured slopes, all under 10 cm⁻¹ per GPa, were met within 0.4."}, "notes": ["A Grüneisen parameter is −d ln ν/d ln V, and a slope is that times the frequency over the bulk modulus, both at zero pressure and 0 K.", "In our tests, two codes' Grüneisen parameters differed by up to 0.15 for lines above 170 cm⁻¹, and mostly by up to 0.4 for those from 90 to 150, and none under 90 was compared. For a line near 90 cm⁻¹ that pressure softens fast, they were −5.9 and −4.4.", "In our tests on 20 non-magnetic metals in r²SCAN, 1.5 times the k-points along each axis changed the highest line's Grüneisen parameter by 3% or less in 18, and by 10 and 14% in the other two.", "The k-points can move a metal's low modes far: in our tests a denser mesh raised one by half in one metal, and made a large imaginary one real in another."], "caution": "Some of these results are doubtful; see the notes after them.", "values": {"highest_mode_slope_cm-1_per_GPa": 2.2, "highest_mode_gruneisen_parameter": 0.85, "least_gruneisen_parameter_of_modes_from_50_cm-1": -4.7, "modes": [{"frequency_cm-1": 87, "symmetry": "E″", "allowed_in": "Raman", "gruneisen_parameter": 2.2, "slope_cm-1_per_GPa": 1.0, "kinetic_energy_and_motion": "Rh 86%"}, {"frequency_cm-1": 88, "symmetry": "A′", "allowed_in": "Raman", "gruneisen_parameter": -4.7, "slope_cm-1_per_GPa": -2.2, "kinetic_energy_and_motion": "Rh 96%"}, {"frequency_cm-1": 118, "symmetry": "E′", "allowed_in": "Raman and infrared", "gruneisen_parameter": 0.7, "slope_cm-1_per_GPa": 0.5, "kinetic_energy_and_motion": "Rh 90%"}, {"frequency_cm-1": 150, "symmetry": "E′", "allowed_in": "Raman and infrared", "gruneisen_parameter": 1.7, "slope_cm-1_per_GPa": 1.4, "kinetic_energy_and_motion": "Sc 69%, Rh 18%"}, {"frequency_cm-1": 155, "symmetry": "E″", "allowed_in": "Raman", "gruneisen_parameter": 2.3, "slope_cm-1_per_GPa": 1.9, "kinetic_energy_and_motion": "Rh 98%"}, {"frequency_cm-1": 161, "symmetry": "A′", "allowed_in": "Raman", "gruneisen_parameter": 2.9, "slope_cm-1_per_GPa": 2.5, "kinetic_energy_and_motion": "Rh 84%, P 16%"}, {"frequency_cm-1": 171, "symmetry": "E′", "allowed_in": "Raman and infrared", "gruneisen_parameter": 2.32, "slope_cm-1_per_GPa": 2.1, "kinetic_energy_and_motion": "Rh 91%"}, {"frequency_cm-1": 172, "symmetry": "A″", "allowed_in": "infrared", "gruneisen_parameter": 1.51, "slope_cm-1_per_GPa": 1.4, "kinetic_energy_and_motion": "Sc 61%, Rh 32%"}, {"frequency_cm-1": 192, "symmetry": "A″", "allowed_in": "infrared", "gruneisen_parameter": 1.42, "slope_cm-1_per_GPa": 1.5, "kinetic_energy_and_motion": "Rh 65%, Sc 29%"}, {"frequency_cm-1": 201, "symmetry": "A′", "allowed_in": "Raman", "gruneisen_parameter": 2.1, "slope_cm-1_per_GPa": 2.3, "kinetic_energy_and_motion": "Rh 98%"}, {"frequency_cm-1": 203, "symmetry": "E′", "allowed_in": "Raman and infrared", "gruneisen_parameter": 1.82, "slope_cm-1_per_GPa": 2.0, "kinetic_energy_and_motion": "Rh 70%, P 21%"}, {"frequency_cm-1": 220, "symmetry": "A′", "allowed_in": "Raman", "gruneisen_parameter": 2.23, "slope_cm-1_per_GPa": 2.6, "kinetic_energy_and_motion": "Rh 99%"}, {"frequency_cm-1": 274, "symmetry": "E′", "allowed_in": "Raman and infrared", "gruneisen_parameter": 1.87, "slope_cm-1_per_GPa": 2.8, "kinetic_energy_and_motion": "P 64%, Rh 33%; stretches Rh–P"}, {"frequency_cm-1": 293, "symmetry": "A″", "allowed_in": "infrared", "gruneisen_parameter": 2.62, "slope_cm-1_per_GPa": 4.1, "kinetic_energy_and_motion": "P 93%; stretches Rh–P"}, {"frequency_cm-1": 307, "symmetry": "E′", "allowed_in": "Raman and infrared", "gruneisen_parameter": 1.98, "slope_cm-1_per_GPa": 3.3, "kinetic_energy_and_motion": "P 84%; stretches Rh–P"}, {"frequency_cm-1": 311, "symmetry": "E″", "allowed_in": "Raman", "gruneisen_parameter": 0.19, "slope_cm-1_per_GPa": 0.3, "kinetic_energy_and_motion": "P 84%, Rh 16%; stretches Rh–P"}, {"frequency_cm-1": 329, "symmetry": "A″", "allowed_in": "infrared", "gruneisen_parameter": 0.47, "slope_cm-1_per_GPa": 0.8, "kinetic_energy_and_motion": "P 78%, Rh 17%; stretches Rh–P"}, {"frequency_cm-1": 331, "symmetry": "A′", "allowed_in": "Raman", "gruneisen_parameter": 1.26, "slope_cm-1_per_GPa": 2.2, "kinetic_energy_and_motion": "P 90%"}, {"frequency_cm-1": 435, "symmetry": "A′", "allowed_in": "Raman", "gruneisen_parameter": 0.82, "slope_cm-1_per_GPa": 1.9, "kinetic_energy_and_motion": "P 88%; stretches Rh–P"}, {"frequency_cm-1": 471, "symmetry": "E′", "allowed_in": "Raman and infrared", "gruneisen_parameter": 0.85, "slope_cm-1_per_GPa": 2.2, "kinetic_energy_and_motion": "P 94%; stretches Rh–P"}], "bulk_modulus_GPa": 186, "percent_change_of_axes_for_1_percent_of_volume": {"a": 0.24, "c": 0.51}}, "structure": {"cell": {"a": 6.949, "c": 3.683}, "sites": [["Sc", "1a", 0, 0, 0], ["Rh", "3j", 0.4947, 0.066, 0], ["Rh", "3k", 0.1738, 0.7842, 0.5], ["P", "1c", "1/3", "2/3", 0], ["P", "3k", 0.3649, 0.1703, 0.5]], "relaxed_in": "r²SCAN", "starting_structure": "a calculated one from the Materials Project"}, "ground_state": {"method": "r²SCAN", "program": "dft", "energy_above_hull_meV_per_atom": 46, "magnetic_order": "none"}, "notes_on_the_results": {"notes": ["If it's really a metal, free electrons largely hide the infrared lines.", "Its harmonic spectrum, by frozen waves, has a mode of 10i cm⁻¹ at M, so the crystal may distort at 0 K, and all of this is for the undistorted structure.", "The remaining notes are on the crystal's structure and ground state.", "Learned potentials relaxed some other structures of this formula and put them higher, and DFT didn't calculate them, so one may still be lower."]}, "run_times": {"this_property": ["r²SCAN relaxation in a fixed cell, 5 runs (11 atoms, 686 k-points): from 14 s (3 steps) to 34 s (4 steps) on 16 vCPUs, summing to 1.8 min.", "r²SCAN DFPT Γ-point phonons with their ground state, 3 runs (11 atoms, 686 k-points): 22 to 29 min each on 16 vCPUs (AMD EPYC), summing to 76 min.", "Together these used 21 vCPU-hours."]}}